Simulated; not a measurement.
{"formula": "Ga4SnSb2Se", "space_group": "I-42m", "property": "Seebeck coefficient against doping and temperature", "of": {"carriers": "holes"}, "method": {"name": "Boltzmann equation at a constant relaxation time, on r²SCAN's bands with spin–orbit coupling and without rVV10", "program": "The DFT code and BoltzTraP2 26.3.1", "known_error": "In our tests on 18 doped crystals with gaps under 1 eV in r²SCAN, it missed 76 measured coefficients by 24 μV/K in the median, and nine in ten by under 100."}, "notes": ["BoltzTraP2 interpolated the bands from 204 k-points that symmetry leaves distinct, and misses further points near the edges by about 3 meV.", "The undoped values hang on the gap, and the coefficient above all on the assumption that electrons and holes have the same relaxation time. At 300 K they hold only for a perfect crystal, since a real one's defects can outnumber so few carriers.", "Each mass is that of one parabolic band with as many holes and the same conductivity or Seebeck coefficient. Those are of the holes alone, and count the undoped crystal's own among them.", "The values without an axis are for grains of all orientations side by side.", "While one sign of carrier conducts, the coefficient depends on how the relaxation time changes with energy, and not on its length. The second set of values has scattering in proportion to the density of states, which in doped crystals missed measurements by more, nearly always falling short, and sometimes had the wrong sign.", "Doping only moves the Fermi level in the static crystal's bands, which is crude at 10²¹ per cm³. Phonon drag and polarons are left out, and whether the crystal can be so doped or so heated isn't calculated.", "The remaining notes are on the crystal's structure and ground state.", "The ground state's two gaps alone don't show whether spin–orbit coupling has inverted the bands.", "With spin–orbit coupling a gap in r²SCAN+rVV10 is usually too narrow, unless the bands are inverted, so it needn't be nearer the real one than the gap without."], "caution": "Some of these results are doubtful; see the notes after them.", "values": {"net_doping_per_cm3": [1e+18, 1e+19, 1e+20, 1e+21], "seebeck_coefficient_microvolt_per_K": {"300 K": [390, 215, 92, 38], "600 K": [3, 315, 170, 74], "900 K": [-126, 128, 228, 104]}, "seebeck_coefficient_with_scattering_by_density_of_states_microvolt_per_K": {"300 K": [235, 117, 42, 8], "600 K": [-220, -33, 82, 19], "900 K": [-133, -161, 56, 32]}, "seebeck_coefficient_by_axis_microvolt_per_K": {"a": {"300 K": [405, 223, 90, 40], "600 K": [6, 317, 169, 74], "900 K": [-128, 127, 227, 103]}, "c": {"300 K": [369, 200, 96, 36], "600 K": [-2, 312, 173, 73], "900 K": [-121, 129, 229, 107]}}, "conductivity_over_relaxation_time_1e18_per_ohm_m_s": {"300 K": [0.081, 0.74, 6.0, 47], "600 K": [0.19, 0.64, 5.7, 46], "900 K": [1.0, 0.98, 5.3, 44]}, "conductivity_over_relaxation_time_by_axis_1e18_per_ohm_m_s": {"a": {"300 K": [0.074, 0.7, 5.9, 46], "600 K": [0.18, 0.62, 5.5, 45], "900 K": [1.0, 0.95, 5.2, 43]}, "c": {"300 K": [0.096, 0.81, 6.1, 49], "600 K": [0.2, 0.68, 5.9, 48], "900 K": [1.1, 1.0, 5.6, 46]}}, "undoped_seebeck_coefficient_microvolt_per_K": {"300 K": -334, "600 K": -198, "900 K": -150}, "undoped_seebeck_coefficient_with_scattering_by_density_of_states_microvolt_per_K": {"300 K": -370, "600 K": -181, "900 K": -127}, "undoped_seebeck_coefficient_by_axis_microvolt_per_K": {"a": {"300 K": -337, "600 K": -198, "900 K": -153}, "c": {"300 K": -328, "600 K": -198, "900 K": -146}}, "undoped_conductivity_over_relaxation_time_1e18_per_ohm_m_s": {"300 K": 0.0079, "600 K": 0.23, "900 K": 1.1}, "undoped_conductivity_over_relaxation_time_by_axis_1e18_per_ohm_m_s": {"a": {"300 K": 0.0073, "600 K": 0.22, "900 K": 1.0}, "c": {"300 K": 0.009, "600 K": 0.25, "900 K": 1.1}}, "undoped_carriers_of_each_sign_per_cm3": {"300 K": 1.1e+16, "600 K": 7.1e+17, "900 K": 4.4e+18}, "fermi_level_below_the_valence_band_top_eV": {"300 K": [-0.05, 0.02, 0.13, 0.4], "600 K": [-0.15, -0.05, 0.11, 0.39], "900 K": [-0.2, -0.13, 0.06, 0.36]}, "conductivity_mass_in_electron_masses": {"300 K": [0.35, 0.38, 0.47, 0.6], "600 K": [0.44, 0.45, 0.5, 0.61], "900 K": [0.5, 0.51, 0.53, 0.64]}, "seebeck_mass_in_electron_masses": {"300 K": [0.45, 0.51, 0.7, 1.3], "600 K": [0.65, 0.67, 0.8, 1.3], "900 K": [0.83, 0.83, 0.91, 1.3]}, "highest_power_factor_over_relaxation_time_1e10_W_per_m_K2_s": {"300 K": 6.9, "600 K": 25, "900 K": 48}, "doping_at_that_power_factor_per_cm3": {"300 K": 1e+21, "600 K": 1e+21, "900 K": 1e+21}, "seebeck_coefficient_at_that_power_factor_microvolt_per_K": {"300 K": 38, "600 K": 74, "900 K": 104}, "with_a_coefficient_of_at_least_100_microvolt_per_K": {"highest_power_factor_over_relaxation_time_1e10_W_per_m_K2_s": {"300 K": 5.0, "600 K": 23}, "doping_at_that_power_factor_per_cm3": {"300 K": 8e+19, "600 K": 4e+20}, "seebeck_coefficient_at_that_power_factor_microvolt_per_K": {"300 K": 100, "600 K": 100}}, "gap_of_these_bands_eV": 0.23}, "structure": {"cell": {"a": 6.032, "c": 12.081}, "sites": [["Ga", "8i", 0.2473, 0.2473, 0.3778], ["Sn", "2a", 0, 0, 0], ["Sb", "4d", 0, 0.5, 0.25], ["Se", "2b", 0, 0, 0.5]], "relaxed_in": "r²SCAN+rVV10", "starting_structure": "a calculated one from the Alexandria database"}, "ground_state": {"method": "r²SCAN+rVV10", "program": "dft", "energy_above_hull_meV_per_atom": 47, "magnetic_order": "none"}, "notes_on_the_results": {"notes": ["The undoped crystal's own electrons and holes change the coefficient by 10 μV/K or more up to 10¹⁹ per cm³ at 600 K and up to 10¹⁹ at 900 K, and the second set's often at heavier doping and lower temperature too. Those values, of which some even have their sign reversed, hang on the gap, and on giving electrons and holes the same relaxation time. r²SCAN usually makes a gap too narrow. HSE06 gives these bands a gap of 0.59 eV.", "The bands have a gap of 0.23 eV, against a gap of 0.35 eV without spin–orbit coupling.", "Within 0.3 eV of their top, the valence bands have maxima at Γ (one valley) and at Γ (one valley, 0.06 eV lower).", "The highest power factor is sought among the dopings of 10¹⁷ to 10²¹ per cm³ that give the coefficient the carriers' own sign, and leave the Fermi level within 0.5 eV of the gap. At 300, 600 and 900 K it is still rising at one of those limits. At 300 and 600 K its coefficient is under 100 μV/K in size, so the carriers' own conduction of heat would leave a poor thermoelectric.", "The remaining notes are on the crystal's structure and ground state.", "In r²SCAN+rVV10, a gap as narrow as this crystal's is often half the real one, or less."]}, "run_times": {"this_property": ["r²SCAN single point, 2 runs (8 atoms): 7 s (75 k-points) and 12 s (200 k-points) on 4 vCPUs (AMD EPYC).", "r²SCAN single point with band energies, 3 runs (8 atoms, 5×5×5 k-mesh): from 8 s (bands at 3 k-points) to 19 s (bands at 70 k-points) on 4 vCPUs (AMD EPYC), summing to 38 s.", "r²SCAN+SOC single point with band energies, 3 runs (8 atoms, 5×5×5 k-mesh): from 43 s (bands at 16 k-points) to 72 s (bands at 93 k-points) on 4 vCPUs, summing to 3.0 min.", "r²SCAN+SOC single point with band energies (8 atoms, 5×5×5 k-mesh, bands at 104 k-points): 48 s on 16 vCPUs (Intel Xeon).", "BoltzTraP2, band interpolation and Boltzmann transport (8 atoms, 12 bands, 204 irreducible k-points): 9 s on 4 vCPUs (AMD EPYC).", "BoltzTraP2, band interpolation and search for valleys (8 atoms, 12 bands, 204 irreducible k-points): 7 s on 4 vCPUs (AMD EPYC).", "Together these used 30 vCPU-minutes."]}}